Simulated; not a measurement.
{"layers_of": "Al", "formula": "Al", "series": "Only the coverage changes.", "face": "Pt(111)", "about": "Part of a network of reactions for the thermal atomic layer deposition of Pt on itself. The slab was cut from the crystal at rev-vdW-DF2's lattice (a = 3.954 Å), and is 6.8 Å thick, with its lowest 50% of atoms held. In rev-vdW-DF2's tests of this slab with Cl, CO and an adatom, a finer k-mesh than the energies' moved an energy of adsorption by up to 0.02 eV (1.5%), a wider cell (where the site was the same) by 0.03 eV (1.7%), and more held layers by 0.04 eV (2.7%), where the percentages are of those energies' mean size.", "method": "Plane-wave PAW DFT in our DFT code. rev-vdW-DF2 made the structures and vibrations, from starts that learned potentials proposed, and r²SCAN+rVV10, optB88-vdW and RPBE are single points on those structures. optB88-vdW is close kin to rev-vdW-DF2, so their agreement shows little. RPBE has no dispersion, so it binds large fragments too weakly, to the slab and to each other. A star marks what is adsorbed. Energies are electronic, with no zero-point energy unless they say so. PET-MAD ran with D3 dispersion. The slab is Pt76, with its lowest 38 atoms held, in a cell of 1.29 nm² by 22.5 Å, with a dipole correction. Its k-mesh is 2×2 shifted for structures and 3×3 shifted for energies, which are extrapolated from a Gaussian smearing of 0.2 eV. Each energy had a search for lower electronic states. rev-vdW-DF2's also tested for a magnet, and the other methods have spin only where it found one. Each layer is the lowest that was found with every copy whole and touching the slab, and with no atom of the slab over about 1.8 Å from its site. It has to repeat with the cell, so an order that doesn't fit is missed. Copies may not come within bonding distance, of about 1.25 single bonds, except by metal, Si or B atoms, or as bare P. Nothing here tests a layer against breaking up, or against a compound of the film.", "known_errors": ["Against 9 binding energies of H, O and small molecules on Ru, Rh and Ir, derived from measurements, the mean absolute error was 0.33 eV (29% of the mean size) in rev-vdW-DF2, 0.49 (43%) in r²SCAN+rVV10, 0.33 (29%) in optB88-vdW and 0.29 (25%) in RPBE. In rev-vdW-DF2, all of them were too strong. RPBE's error is mostly that of NH₃ and two alkanes, which it binds too weakly or not at all. In rev-vdW-DF2, 7 differences between them of over 0.2 eV (0.61 on average) were 25% off, and 100% had the right sign. So rev-vdW-DF2 missed our pass mark (0.2 eV and 25%, with differences under 50% off and 85% right in sign). Trends between faces are barely tested. No measured case had a halogen, a precursor or a large ligand, or was on Mo or a compound.", "Against the 7 densest layers seen in vacuum on Ru and Rh, the mean absolute error was 0.10 of a layer (17% of the mean size) in rev-vdW-DF2, 0.14 (23%) in r²SCAN+rVV10, 0.10 (17%) in optB88-vdW and 0.08 (14%) in RPBE. Ours end where one more molecule binds by under 30 kT, partly at assumed temperatures, and Cl's and Br's were 56% and 31% too dense in rev-vdW-DF2, though slow sticking may limit the measured ones. Against 2 measured falls of binding with coverage on Ru, the mean absolute error was 0.18 eV (41% of the mean size) in rev-vdW-DF2, 0.15 (34%) in r²SCAN+rVV10, 0.18 (40%) in optB88-vdW and 0.07 (16%) in RPBE. So rev-vdW-DF2 met our pass mark (20% in the layers, and 0.2 eV and 50% in the falls). No measured case was of a large ligand, or on Mo or a compound.", "For 42 random fragments and faces, a search twice as long from another seed differed by 0.010 eV a copy on average over 216 counts (4% of their mean change with coverage), and 0.24 at worst, where no atom of the slab had moved by over 0.8 Å. Where one had, it was 0.037 eV a copy on average over 69 counts (11% of their mean change with coverage), and 0.23 at worst.", "In 54 random cases with no spin in the narrower cells, VASP's r²SCAN+rVV10 gave the changes in a copy's mean energy with coverage within 0.011 eV of this program's on average (2.4% of their mean size), and 0.05 eV at worst."], "search": "At each count the learned potential PET-MAD began 48 to 112 relaxations, of ordered and random arrangements and of changes to the lowest. Another learned potential also ranked the lowest, with short anneals. DFT relaxed up to 4 of each count, and a lower one may exist.", "reaction": "Al(solid) → Al*", "how_to_read": "A further copy's energy is the mean for those added since the row before. Structures have z from the clean slab's highest atom. Only the last listed copy vibrates, with everything else still, and it needn't be a typical one.", "clean_face_in_rev-vdW-DF2": {"sides_Å": [[12.19, 0.0], [-6.09, 10.55]], "repeats_of_its_smallest_cell": 19, "work_function_eV": 5.95, "highest_atoms_Å": "Pt -1.60 6.85 -2.30; Pt -1.92 9.63 -2.30; Pt 1.61 0.18 -2.30; Pt 1.29 2.96 -2.30; Pt 0.96 5.74 -2.30; Pt 0.64 8.51 -2.30; Pt 3.85 1.85 -2.30; Pt 3.53 4.63 -2.30; Pt 3.21 7.40 -2.30; Pt 2.89 10.18 -2.30; Pt 6.42 0.74 -2.30; Pt 6.10 3.52 -2.30; Pt 5.78 6.29 -2.30; Pt 5.45 9.07 -2.30; Pt 8.66 2.40 -2.30; Pt 8.34 5.18 -2.30; Pt -4.17 7.96 -2.30; Pt 11.23 1.29 -2.30; Pt -1.28 4.07 -2.30; Pt -3.20 6.67 0.00; Pt -3.52 9.45 0.00; Pt 0.01 0.00 0.00; Pt -0.31 2.78 0.00; Pt -0.63 5.56 0.00; Pt -0.96 8.34 0.00; Pt 2.25 1.67 0.00; Pt 1.93 4.45 0.00; Pt 1.61 7.23 0.00; Pt 1.29 10.01 0.00; Pt 4.82 0.56 0.00; Pt 4.50 3.34 0.00; Pt 4.18 6.12 0.00; Pt 3.86 8.89 0.00; Pt 7.06 2.23 0.00; Pt 6.74 5.01 0.00; Pt 6.42 7.78 0.00; Pt 9.63 1.12 0.00; Pt 9.31 3.89 0.00"}, "layers": [{"copies": 1, "per_nm²": 0.8, "each_further_copy_eV": {"rev-vdW-DF2": -1.63, "r²SCAN+rVV10": -1.67, "optB88-vdW": -1.7, "RPBE": -1.25, "range": "0.45 eV, 29% of their mean size (0.07 eV without RPBE)", "signs": "agree"}, "in_rev-vdW-DF2": {"copies_by_their_bonds": {"Al to 3 Pt": 1}, "bonds_to_the_slab_Å": {"Al–Pt": "2.42"}, "mean_bader_charge_e": 1.44, "work_function_eV": 5.46, "largest_move_of_a_slab_atom_Å": 0.11, "the_last_copy's_wavenumbers_cm-1": "197 198 305", "structure_Å": "Al -1.59 6.86 1.77"}}, {"copies": 3, "per_nm²": 2.3, "each_further_copy_eV": {"rev-vdW-DF2": -1.45, "r²SCAN+rVV10": -1.49, "optB88-vdW": -1.53, "RPBE": -1.13, "range": "0.40 eV, 29% of their mean size (0.08 eV without RPBE)", "signs": "agree"}, "mean_of_all_copies_eV": {"rev-vdW-DF2": -1.51, "r²SCAN+rVV10": -1.55, "optB88-vdW": -1.59, "RPBE": -1.17}, "in_rev-vdW-DF2": {"copies_by_their_bonds": {"Al to 3 Pt": 3}, "bonds_to_the_slab_Å": {"Al–Pt": "2.40 to 2.49"}, "to_the_nearest_other_copy_Å": "3.01 to 4.70", "contacts_of_bonding_length_between_copies": {"Al–Al": 1}, "mean_bader_charge_e": 1.36, "work_function_eV": 4.89, "largest_move_of_a_slab_atom_Å": 0.14, "the_last_copy's_wavenumbers_cm-1": "173 214 298", "structure_Å": "Al -1.27 4.04 1.80; Al 6.34 0.80 1.83; Al 0.59 8.36 1.81"}}, {"copies": 6, "per_nm²": 4.7, "each_further_copy_eV": {"rev-vdW-DF2": -1.55, "r²SCAN+rVV10": -1.81, "optB88-vdW": -1.6, "RPBE": -1.3, "range": "0.51 eV, 33% of their mean size (0.26 eV without RPBE)", "signs": "agree"}, "mean_of_all_copies_eV": {"rev-vdW-DF2": -1.53, "r²SCAN+rVV10": -1.68, "optB88-vdW": -1.59, "RPBE": -1.23}, "in_rev-vdW-DF2": {"copies_by_their_bonds": {"Al to 4 Pt": 6}, "bonds_to_the_slab_Å": {"Al–Pt": "2.41 to 2.55"}, "to_the_nearest_other_copy_Å": "2.76", "contacts_of_bonding_length_between_copies": {"Al–Al": 3}, "mean_bader_charge_e": 1.5, "work_function_eV": 4.48, "largest_move_of_a_slab_atom_Å": 0.66, "the_last_copy's_wavenumbers_cm-1": "226 261 283", "structure_Å": "Al -3.00 5.35 1.70; Al -0.59 4.00 1.71; Al -4.73 8.61 1.69; Al 3.12 4.06 1.70; Al 1.33 0.81 1.70; Al 5.50 5.47 1.70"}}, {"copies": 9, "per_nm²": 7.0, "each_further_copy_eV": {"rev-vdW-DF2": -1.0, "r²SCAN+rVV10": -0.98, "optB88-vdW": -1.06, "RPBE": -0.71, "range": "0.35 eV, 37% of their mean size (0.08 eV without RPBE)", "signs": "agree"}, "mean_of_all_copies_eV": {"rev-vdW-DF2": -1.35, "r²SCAN+rVV10": -1.45, "optB88-vdW": -1.41, "RPBE": -1.06}, "in_rev-vdW-DF2": {"copies_by_their_bonds": {"Al to 4 Pt": 5, "Al to 3 Pt": 4}, "bonds_to_the_slab_Å": {"Al–Pt": "2.41 to 2.59"}, "to_the_nearest_other_copy_Å": "2.76 to 3.23", "contacts_of_bonding_length_between_copies": {"Al–Al": 6}, "mean_bader_charge_e": 1.33, "work_function_eV": 4.34, "largest_move_of_a_slab_atom_Å": 0.67, "the_last_copy_is_bonded": "Al to 3 Pt", "the_last_copy's_wavenumbers_cm-1": "168 182 285", "structure_Å": "Al 5.45 5.49 1.73; Al -0.56 4.00 1.75; Al 2.16 8.69 2.03; Al 2.25 5.88 2.04; Al 1.38 0.81 1.74; Al -2.99 5.30 1.73; Al 5.69 -0.60 1.99; Al -4.72 8.60 1.73; Al 4.14 1.89 2.05"}}, {"copies": 12, "per_nm²": 9.3, "each_further_copy_eV": {"rev-vdW-DF2": -1.09, "r²SCAN+rVV10": -1.04, "optB88-vdW": -1.09, "RPBE": -0.92, "range": "0.17 eV, 16% of their mean size (0.05 eV without RPBE)", "signs": "agree"}, "mean_of_all_copies_eV": {"rev-vdW-DF2": -1.29, "r²SCAN+rVV10": -1.35, "optB88-vdW": -1.33, "RPBE": -1.02}, "in_rev-vdW-DF2": {"copies_by_their_bonds": {"Al to 3 Pt": 12}, "bonds_to_the_slab_Å": {"Al–Pt": "2.46 to 2.56"}, "to_the_nearest_other_copy_Å": "2.79 to 2.89", "contacts_of_bonding_length_between_copies": {"Al–Al": 17}, "mean_bader_charge_e": 1.15, "work_function_eV": 4.57, "largest_move_of_a_slab_atom_Å": 0.15, "the_last_copy's_wavenumbers_cm-1": "167 220 268", "structure_Å": "Al 9.92 5.35 2.03; Al -2.60 8.14 2.02; Al 3.13 7.29 2.01; Al 11.29 1.19 2.01; Al 7.64 3.63 2.02; Al 0.10 7.02 2.01; Al 1.30 3.01 1.99; Al 5.04 4.78 2.00; Al 6.46 0.82 2.01; Al 2.90 10.14 2.06; Al -5.22 9.24 1.98; Al 3.89 1.95 2.00"}}, {"copies": 15, "per_nm²": 11.7, "each_further_copy_eV": {"rev-vdW-DF2": -0.72, "r²SCAN+rVV10": -0.86, "optB88-vdW": -0.66, "RPBE": -0.69, "range": "0.20 eV, 27% of their mean size (0.20 eV without RPBE)", "signs": "agree"}, "mean_of_all_copies_eV": {"rev-vdW-DF2": -1.17, "r²SCAN+rVV10": -1.25, "optB88-vdW": -1.2, "RPBE": -0.96}, "in_rev-vdW-DF2": {"copies_by_their_bonds": {"Al to 3 Pt": 15}, "bonds_to_the_slab_Å": {"Al–Pt": "2.49 to 2.62"}, "to_the_nearest_other_copy_Å": "2.72 to 2.92", "contacts_of_bonding_length_between_copies": {"Al–Al": 33}, "mean_bader_charge_e": 1.04, "work_function_eV": 4.66, "largest_move_of_a_slab_atom_Å": 0.16, "the_last_copy's_wavenumbers_cm-1": "194 230 237", "structure_Å": "Al 7.64 3.66 2.14; Al 4.99 4.98 2.10; Al 10.18 2.35 2.10; Al -5.49 11.94 2.12; Al 0.57 8.49 2.00; Al 3.26 7.33 2.00; Al -2.33 8.16 2.10; Al 7.38 6.53 2.14; Al 7.02 9.22 2.07; Al 2.92 10.24 2.00; Al -2.20 5.31 2.14; Al 0.32 4.28 2.07; Al 3.30 0.36 2.12; Al 5.49 1.99 2.08; Al 2.83 3.20 2.12"}}, {"copies": 19, "per_nm²": 14.8, "each_further_copy_eV": {"rev-vdW-DF2": -0.7, "r²SCAN+rVV10": -0.92, "optB88-vdW": -0.62, "RPBE": -0.73, "range": "0.30 eV, 40% of their mean size (0.30 eV without RPBE)", "signs": "agree"}, "mean_of_all_copies_eV": {"rev-vdW-DF2": -1.07, "r²SCAN+rVV10": -1.18, "optB88-vdW": -1.08, "RPBE": -0.91}, "in_rev-vdW-DF2": {"copies_by_their_bonds": {"Al to 3 Pt": 19}, "bonds_to_the_slab_Å": {"Al–Pt": "2.61 to 2.62"}, "to_the_nearest_other_copy_Å": "2.79 to 2.80", "contacts_of_bonding_length_between_copies": {"Al–Al": 57}, "mean_bader_charge_e": 0.88, "work_function_eV": 4.67, "largest_move_of_a_slab_atom_Å": 0.12, "the_last_copy's_wavenumbers_cm-1": "206 232 233", "structure_Å": "Al -0.32 9.81 2.17; Al 1.92 11.48 2.17; Al 10.26 2.59 2.17; Al 0.32 4.26 2.17; Al 2.57 5.93 2.17; Al 4.81 7.59 2.17; Al -5.13 9.26 2.17; Al -2.89 10.93 2.17; Al 5.45 2.04 2.17; Al 7.70 3.70 2.17; Al -2.25 5.37 2.17; Al 0.00 7.04 2.17; Al 2.24 8.70 2.17; Al 4.49 10.37 2.17; Al 0.64 1.48 2.17; Al 2.89 3.15 2.17; Al 5.13 4.81 2.17; Al 7.38 6.48 2.17; Al -2.57 8.15 2.17"}}, {"copies": 20, "per_nm²": 15.5, "each_further_copy_eV": {"rev-vdW-DF2": 1.66, "r²SCAN+rVV10": 2.21, "optB88-vdW": 1.44, "RPBE": 1.87, "range": "0.77 eV, 43% of their mean size (0.77 eV without RPBE)", "signs": "agree"}, "mean_of_all_copies_eV": {"rev-vdW-DF2": -0.94, "r²SCAN+rVV10": -1.01, "optB88-vdW": -0.95, "RPBE": -0.77}, "in_rev-vdW-DF2": {"copies_by_their_bonds": {"Al to 3 Pt": 17, "no bond to the slab": 3}, "bonds_to_the_slab_Å": {"Al–Pt": "2.49 to 2.67"}, "to_the_nearest_other_copy_Å": "2.61 to 2.86", "contacts_of_bonding_length_between_copies": {"Al–Al": 60}, "mean_bader_charge_e": 0.82, "work_function_eV": 4.34, "largest_move_of_a_slab_atom_Å": 0.23, "the_last_copy_is_bonded": "no bond to the slab", "the_last_copy's_wavenumbers_cm-1": "144 185 239", "structure_Å": "Al 5.81 6.21 2.13; Al -0.58 -1.51 2.13; Al 8.03 7.97 2.17; Al 0.75 8.76 2.12; Al 3.54 4.62 2.16; Al 3.20 7.31 2.15; Al 8.03 0.93 1.92; Al 1.27 2.98 2.16; Al 1.52 0.22 2.13; Al -1.18 4.13 2.15; Al 6.27 3.30 2.12; Al 4.12 -0.95 2.12; Al 5.78 0.69 3.30; Al -1.53 6.93 2.13; Al 10.96 1.28 2.12; Al 3.78 1.92 2.15; Al 8.95 3.00 3.29; Al 0.98 5.76 2.16; Al 8.36 5.26 2.13; Al 3.26 9.66 3.30"}}], "denser_layers": "The search stopped once further copies bound over 3.5 eV more weakly than a lone one on PET-MAD. The last rows may lie past any real saturation.", "whether_the_methods_agree_on_further_copies": {"margin_eV": 0.05, "on_each_member's_sign": {"agree": 8, "disagree": 0}, "on_each_pair's_order": {"agree": 23, "disagree": 1, "too_close_to_tell": 4}}, "run_times": ["a search for a fragment's layers with the learned potential PET-MAD (101 atoms): 1,699 s on 16 vCPUs (AMD EPYC).", "anneals by molecular dynamics, and relaxations with a learned potential, and not DFT, 8 runs (77 to 96 atoms): 24 to 127 s each on one shared H100.", "relaxations with a learned potential, and not DFT, 8 runs (77 to 96 atoms): 1 to 2 s each on one shared H100.", "rev-vdW-DF2 relaxation of a slab in our DFT code, 30 runs (76 to 96 atoms): 57 to 458 s each on 16 vCPUs (AMD EPYC, Intel Xeon).", "rev-vdW-DF2 single point on a slab in our DFT code, with a search for lower electronic states, 10 runs (76 to 96 atoms): 46 to 1,931 s each on 16 vCPUs (AMD EPYC, Intel Xeon).", "r²SCAN+rVV10 single point on a slab in our DFT code, with a search for lower electronic states, 9 runs (76 to 96 atoms): 196 to 709 s each on 16 vCPUs (AMD EPYC, Intel Xeon).", "optB88-vdW single point on a slab in our DFT code, with a search for lower electronic states, 9 runs (76 to 96 atoms): 64 to 271 s each on 16 vCPUs (AMD EPYC, Intel Xeon).", "RPBE single point on a slab in our DFT code, with a search for lower electronic states, 9 runs (76 to 96 atoms): 39 to 178 s each on 16 vCPUs (AMD EPYC, Intel Xeon).", "rev-vdW-DF2 force constants of an adsorbate by finite differences in our DFT code, 8 runs (77 to 96 atoms): 80 to 269 s each on 16 vCPUs (AMD EPYC, Intel Xeon)."]}